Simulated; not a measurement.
{"series": "Wet etching by peracetic acid, as an oxidant, with 3 further water molecules: Si–CH₃, with OH or OSiH₃ on the centre", "what_changes": "the number of OSiH₃ groups on the centre", "about": "These values are gathered from the members' own records, and the series may have further members that aren't given here. A pair of members is compared in the methods that have both. The methods disagree on it if two put it in opposite orders, each by more than any stated margin, and it's otherwise too close to tell if one is within that margin. Signs are counted likewise. A percentage is null where the mean size is within the margin. Agreement between methods doesn't show that they're right.", "quantities": [{"quantity": "the free-energy barrier at 25 °C, in kJ/mol, as the largest rise from the separate reactants, their complex or an intermediate", "methods_and_checks": ["Each cluster is a free molecule, whose name gives the bond that breaks after a dash, or as atoms 1 and 2 of its SMILES, and one step's rate isn't a film's etch rate. The functionals' values are def2-TZVPD single points by PySCF 2.15.1, in SMD water unless another continuum is named, on B3LYP-D4's structures, which a learned potential proposed, and with B3LYP-D4's vibrations. Any CCSD(T) is Psi4 1.11's DLPNO, with MP2's correction to the basis limit and ωB97M-V's solvation. The separate reactants are the cluster alone, and the etchant with its waters, each at 1 mol/L but for water, which is pure. Every method's barrier is along the path whose top is the lowest found by ωB97M-V, though it may start from a minimum beside that path, and every method's highest free energy is on that same path, which needn't be the lowest by the other methods. These calculations missed their check against measurements. ωB97M-V's barriers are 13 kJ/mol (17%) off on average for molecules in water, and order 49 of 53 clearly different pairs rightly, but its differences are about as far off as the measured ones are large. Against films' etch rates it's 27 kJ/mol (30%) off for Si, Ge and their compounds, and 44 (54%) too low for metals' oxides. It orders only 24 of 35 clear pairs of films rightly, and wrongly makes nitride faster than silica in dilute HF, and Ge slower than Si in H₂O₂.", "In our oxidations by peroxides, ωB97M-V is on average 14 kJ/mol (about 12% of the barrier) above CCSD(T) at 100 highest saddles whose O–O is over 1.7 Å, by up to 49, but on average level with it at 292 shorter ones. So a barrier with a long O–O is probably too high, and its choice between two mechanisms with unlike O–O lengths is unreliable.", "The products' complex is the lowest oxidised form that was found, which may lie further steps beyond the last saddle."], "members": [{"member": "Si(OH)₃–CH₃", "note": "Oxidation in several steps. Its record lists a doubt.", "ωB97M-V": 160.8, "PBE0-D3(BJ)": 136.6, "r²SCAN-D4": 97.0, "LC-ωPBE-D3(BJ)": 180.7, "ωB97M-V in C-PCM": 171.7}, {"member": "Si(OSiH₃)(OH)₂–CH₃", "note": "Oxidation in several steps. Its record lists a doubt.", "ωB97M-V": 161.4, "PBE0-D3(BJ)": 138.2, "r²SCAN-D4": 95.7, "LC-ωPBE-D3(BJ)": 183.9, "ωB97M-V in C-PCM": 168.9}, {"member": "Si(OSiH₃)₂(OH)–CH₃", "note": "Oxidation in several steps.", "ωB97M-V": 160.1, "PBE0-D3(BJ)": 139.3, "r²SCAN-D4": 97.1, "LC-ωPBE-D3(BJ)": 182.5, "ωB97M-V in C-PCM": 168.1}, {"member": "Si(OSiH₃)₃–CH₃", "note": "Oxidation in several steps.", "ωB97M-V": 169.8, "PBE0-D3(BJ)": 151.5, "r²SCAN-D4": 107.8, "LC-ωPBE-D3(BJ)": 192.0, "ωB97M-V in C-PCM": 181.0}], "agreement": {"margin": 4.0, "all methods": {"on_each_member's_sign": {"agree": 4, "disagree": 0}, "on_each_pair's_order": {"agree": 3, "disagree": 0, "too_close_to_tell": 3}}, "PBE0-D3(BJ) against ωB97M-V": {"on_each_member's_sign": {"agree": 4, "disagree": 0}, "on_each_pair's_order": {"agree": 3, "disagree": 0, "too_close_to_tell": 3}, "mean_difference": -21.6, "mean_absolute_difference_as_percent_of_the_mean_size": 13.3, "mean_absolute_difference_in_changes_between_members_as_percent_of_their_mean_size": 67.7}, "r²SCAN-D4 against ωB97M-V": {"on_each_member's_sign": {"agree": 4, "disagree": 0}, "on_each_pair's_order": {"agree": 3, "disagree": 0, "too_close_to_tell": 3}, "mean_difference": -63.6, "mean_absolute_difference_as_percent_of_the_mean_size": 39.0, "mean_absolute_difference_in_changes_between_members_as_percent_of_their_mean_size": 40.1}, "LC-ωPBE-D3(BJ) against ωB97M-V": {"on_each_member's_sign": {"agree": 4, "disagree": 0}, "on_each_pair's_order": {"agree": 3, "disagree": 0, "too_close_to_tell": 3}, "mean_difference": 21.7, "mean_absolute_difference_as_percent_of_the_mean_size": 13.3, "mean_absolute_difference_in_changes_between_members_as_percent_of_their_mean_size": 26.9}, "ωB97M-V in C-PCM against ωB97M-V": {"on_each_member's_sign": {"agree": 4, "disagree": 0}, "on_each_pair's_order": {"agree": 3, "disagree": 0, "too_close_to_tell": 3}, "mean_difference": 9.4, "mean_absolute_difference_as_percent_of_the_mean_size": 5.8, "mean_absolute_difference_in_changes_between_members_as_percent_of_their_mean_size": 47.1}}}, {"quantity": "the path's highest free energy above the separate reactants at 25 °C, in kJ/mol", "methods_and_checks": ["Each cluster is a free molecule, whose name gives the bond that breaks after a dash, or as atoms 1 and 2 of its SMILES, and one step's rate isn't a film's etch rate. The functionals' values are def2-TZVPD single points by PySCF 2.15.1, in SMD water unless another continuum is named, on B3LYP-D4's structures, which a learned potential proposed, and with B3LYP-D4's vibrations. Any CCSD(T) is Psi4 1.11's DLPNO, with MP2's correction to the basis limit and ωB97M-V's solvation. The separate reactants are the cluster alone, and the etchant with its waters, each at 1 mol/L but for water, which is pure. Every method's barrier is along the path whose top is the lowest found by ωB97M-V, though it may start from a minimum beside that path, and every method's highest free energy is on that same path, which needn't be the lowest by the other methods. These calculations missed their check against measurements. ωB97M-V's barriers are 13 kJ/mol (17%) off on average for molecules in water, and order 49 of 53 clearly different pairs rightly, but its differences are about as far off as the measured ones are large. Against films' etch rates it's 27 kJ/mol (30%) off for Si, Ge and their compounds, and 44 (54%) too low for metals' oxides. It orders only 24 of 35 clear pairs of films rightly, and wrongly makes nitride faster than silica in dilute HF, and Ge slower than Si in H₂O₂.", "In our oxidations by peroxides, ωB97M-V is on average 14 kJ/mol (about 12% of the barrier) above CCSD(T) at 100 highest saddles whose O–O is over 1.7 Å, by up to 49, but on average level with it at 292 shorter ones. So a barrier with a long O–O is probably too high, and its choice between two mechanisms with unlike O–O lengths is unreliable.", "The products' complex is the lowest oxidised form that was found, which may lie further steps beyond the last saddle."], "members": [{"member": "Si(OH)₃–CH₃", "ωB97M-V": 160.8, "PBE0-D3(BJ)": 136.6, "r²SCAN-D4": 97.0, "LC-ωPBE-D3(BJ)": 180.7, "ωB97M-V in C-PCM": 171.7}, {"member": "Si(OSiH₃)(OH)₂–CH₃", "ωB97M-V": 161.4, "PBE0-D3(BJ)": 138.2, "r²SCAN-D4": 95.7, "LC-ωPBE-D3(BJ)": 183.9, "ωB97M-V in C-PCM": 168.9}, {"member": "Si(OSiH₃)₂(OH)–CH₃", "ωB97M-V": 160.1, "PBE0-D3(BJ)": 139.3, "r²SCAN-D4": 97.1, "LC-ωPBE-D3(BJ)": 182.5, "ωB97M-V in C-PCM": 168.1}, {"member": "Si(OSiH₃)₃–CH₃", "ωB97M-V": 169.8, "PBE0-D3(BJ)": 151.5, "r²SCAN-D4": 107.8, "LC-ωPBE-D3(BJ)": 192.0, "ωB97M-V in C-PCM": 181.0}], "agreement": {"margin": 4.0, "all methods": {"on_each_member's_sign": {"agree": 4, "disagree": 0}, "on_each_pair's_order": {"agree": 3, "disagree": 0, "too_close_to_tell": 3}}, "PBE0-D3(BJ) against ωB97M-V": {"on_each_member's_sign": {"agree": 4, "disagree": 0}, "on_each_pair's_order": {"agree": 3, "disagree": 0, "too_close_to_tell": 3}, "mean_difference": -21.6, "mean_absolute_difference_as_percent_of_the_mean_size": 13.3, "mean_absolute_difference_in_changes_between_members_as_percent_of_their_mean_size": 67.7}, "r²SCAN-D4 against ωB97M-V": {"on_each_member's_sign": {"agree": 4, "disagree": 0}, "on_each_pair's_order": {"agree": 3, "disagree": 0, "too_close_to_tell": 3}, "mean_difference": -63.6, "mean_absolute_difference_as_percent_of_the_mean_size": 39.0, "mean_absolute_difference_in_changes_between_members_as_percent_of_their_mean_size": 40.1}, "LC-ωPBE-D3(BJ) against ωB97M-V": {"on_each_member's_sign": {"agree": 4, "disagree": 0}, "on_each_pair's_order": {"agree": 3, "disagree": 0, "too_close_to_tell": 3}, "mean_difference": 21.7, "mean_absolute_difference_as_percent_of_the_mean_size": 13.3, "mean_absolute_difference_in_changes_between_members_as_percent_of_their_mean_size": 26.9}, "ωB97M-V in C-PCM against ωB97M-V": {"on_each_member's_sign": {"agree": 4, "disagree": 0}, "on_each_pair's_order": {"agree": 3, "disagree": 0, "too_close_to_tell": 3}, "mean_difference": 9.4, "mean_absolute_difference_as_percent_of_the_mean_size": 5.8, "mean_absolute_difference_in_changes_between_members_as_percent_of_their_mean_size": 47.1}}}, {"quantity": "the free energy of the whole reaction with the neutral reagent, between separate molecules with no explicit water at 25 °C, in kJ/mol", "methods_and_checks": ["Each cluster is a free molecule, whose name gives the bond that breaks after a dash, or as atoms 1 and 2 of its SMILES, and one step's rate isn't a film's etch rate. The functionals' values are def2-TZVPD single points by PySCF 2.15.1, in SMD water unless another continuum is named, on B3LYP-D4's structures, which a learned potential proposed, and with B3LYP-D4's vibrations. Any CCSD(T) is Psi4 1.11's DLPNO, with MP2's correction to the basis limit and ωB97M-V's solvation. The separate reactants are the cluster alone, and the etchant with its waters, each at 1 mol/L but for water, which is pure.", "Against eight measured equilibria, ωB97M-V's net reactions are 28 kJ/mol (109%) too favourable for the four in which HF replaces a borate's OH, and 6 (47%) off on average for the rest."], "members": [{"member": "Si(OH)₃–CH₃", "ωB97M-V": -330.1, "PBE0-D3(BJ)": -321.0, "r²SCAN-D4": -316.9, "LC-ωPBE-D3(BJ)": -329.8, "CCSD(T)": -336.8, "ωB97M-V in C-PCM": -330.2}, {"member": "Si(OSiH₃)(OH)₂–CH₃", "ωB97M-V": -330.2, "PBE0-D3(BJ)": -321.6, "r²SCAN-D4": -317.3, "LC-ωPBE-D3(BJ)": -330.5, "CCSD(T)": -337.2, "ωB97M-V in C-PCM": -329.9}, {"member": "Si(OSiH₃)₂(OH)–CH₃", "ωB97M-V": -325.6, "PBE0-D3(BJ)": -316.8, "r²SCAN-D4": -312.6, "LC-ωPBE-D3(BJ)": -325.8, "CCSD(T)": -332.9, "ωB97M-V in C-PCM": -325.2}, {"member": "Si(OSiH₃)₃–CH₃", "ωB97M-V": -325.9, "PBE0-D3(BJ)": -316.7, "r²SCAN-D4": -312.7, "LC-ωPBE-D3(BJ)": -325.9, "CCSD(T)": -333.3, "ωB97M-V in C-PCM": -325.1}], "agreement": {"margin": 4.0, "all methods": {"on_each_member's_sign": {"agree": 4, "disagree": 0}, "on_each_pair's_order": {"agree": 1, "disagree": 0, "too_close_to_tell": 5}}, "PBE0-D3(BJ) against ωB97M-V": {"on_each_member's_sign": {"agree": 4, "disagree": 0}, "on_each_pair's_order": {"agree": 4, "disagree": 0, "too_close_to_tell": 2}, "mean_difference": 8.92, "mean_absolute_difference_as_percent_of_the_mean_size": 2.7, "mean_absolute_difference_in_changes_between_members_as_percent_of_their_mean_size": null}, "r²SCAN-D4 against ωB97M-V": {"on_each_member's_sign": {"agree": 4, "disagree": 0}, "on_each_pair's_order": {"agree": 4, "disagree": 0, "too_close_to_tell": 2}, "mean_difference": 13.1, "mean_absolute_difference_as_percent_of_the_mean_size": 4.0, "mean_absolute_difference_in_changes_between_members_as_percent_of_their_mean_size": null}, "LC-ωPBE-D3(BJ) against ωB97M-V": {"on_each_member's_sign": {"agree": 4, "disagree": 0}, "on_each_pair's_order": {"agree": 2, "disagree": 0, "too_close_to_tell": 4}, "mean_difference": -0.05, "mean_absolute_difference_as_percent_of_the_mean_size": 0.1, "mean_absolute_difference_in_changes_between_members_as_percent_of_their_mean_size": null}, "CCSD(T) against ωB97M-V": {"on_each_member's_sign": {"agree": 4, "disagree": 0}, "on_each_pair's_order": {"agree": 1, "disagree": 0, "too_close_to_tell": 5}, "mean_difference": -7.1, "mean_absolute_difference_as_percent_of_the_mean_size": 2.2, "mean_absolute_difference_in_changes_between_members_as_percent_of_their_mean_size": null}, "ωB97M-V in C-PCM against ωB97M-V": {"on_each_member's_sign": {"agree": 4, "disagree": 0}, "on_each_pair's_order": {"agree": 4, "disagree": 0, "too_close_to_tell": 2}, "mean_difference": 0.35, "mean_absolute_difference_as_percent_of_the_mean_size": 0.1, "mean_absolute_difference_in_changes_between_members_as_percent_of_their_mean_size": null}}}]}